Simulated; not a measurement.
{"material": "amorphous SiO₂/largely crystalline HfO₂ with an oxide layer of 75% Al and 25% Po", "family": "dipole layers between amorphous silica and largely crystalline hafnia", "design": {"dopant": "Po", "codopant": "Al", "share": 75}, "added_cations_1e14_per_cm2": {"Al": 5.44, "Po": 1.81}, "method": "Learned potentials made this structure. NEP89 quenched the two films, and PET-MAD relaxed them, and then, with every mass set to 25 u, melted the middle of the stack at 5000 K, held it at 3200 K for 4.5 ps, cooled it to 1400 K in 9 ps and then to 100 K, and relaxed it. r²SCAN at 500 eV (PAW, Γ point, dipole correction) then relaxed it for up to 12 steps, towards 0.12 eV/Å. Atoms tagged 0 stayed where the potentials put them, and those tagged 2 moved as one body. The undoped stacks' and crystalline oxides' values were calculated beforehand in the DFT code, with the same PAW files. A threshold shift is the vacuum step of a blank, which is the same stack with a layer of HfO₂, less this stack's.", "check_against_measurements": "This method missed its check: for six elements, differences between mean shifts were 0.32 V off, where 0.25 was allowed and predicting no change gives 0.44. That supports a large change's direction, and not its size. The other quantities are unchecked. Measured with Al alone, in other stacks: +40 mV for each 10¹⁴/cm² (Suarez-Segovia et al., IEEE Electron Device Letters), and +0.12 V for 0.56 nm of its oxide (Zheng et al., IEEE Transactions on Electron Devices, 2022). No measured shift was compared for Po.", "limits": "There is no silicon channel, gate metal or fixed charge, and the layer was put at the interface by hand. The potentials have no explicit long-range electrostatics. PET-MAD's energies favour large dipoles more than r²SCAN's do, so it probably exaggerates differences between layers. The slab's free faces can set its gap. The melt's height is fixed by an assumed volume for each oxide, which the added thickness mostly repeats.", "note": "This is one small glass. Its step scatters from glass to glass by 0.6 to 1.2 V, depending on the layer, so only the mean of many is a prediction. A state's shares are as the DFT code divides it among the atoms, and another division would give other shares.", "zero_of_the_shifts": "The blank only adds HfO₂ to HfO₂, which should shift nothing, yet its vacuum step lies 0.26 ± 0.05 V from that of the stack with no layer, for an unknown cause. So the zero of these shifts is unsure by about that much, and those from the blank were mostly more negative than the measured ones.", "threshold_shift_of_all_cells_V": {"mean": -0.368, "standard_error": 0.079, "cells": 126, "mean_from_the_stack_with_no_layer": -0.106}, "r2SCAN": {"vacuum_step_hafnia_less_silica_eV": -1.587, "slab_gap_eV": 4.057, "highest_filled_state_shares": {"Si": 0.0, "O": 0.94, "Hf": 0.02, "Al": 0.03, "Po": 0.0}, "lowest_empty_state_shares": {"Si": 0.02, "O": 0.51, "Hf": 0.11, "Al": 0.01, "Po": 0.36}, "threshold_shift_V": 0.061, "largest_force_left_eV_per_angstrom": 0.106, "dopants": {"Al": {"effective_coordination_number": 3.98, "oxygen_bond_angstrom": 1.785, "share_of_its_oxygens_on_Si": 0.28, "share_of_its_oxygens_on_Hf": 0.56}, "Po": {"effective_coordination_number": 3.56, "oxygen_bond_angstrom": 2.06, "share_of_its_oxygens_on_Si": 0.5, "share_of_its_oxygens_on_Hf": 0.38}}, "Si_O_Si_bridges": 42, "oxygens_on_one_Si": 12, "O_O_bonds": 0}, "structure_from_the_learned_potentials": {"cell_angstrom": [10.5, 10.5, 29.0], "elements": "Si Si O O Si O Si O Si Si O O O O O O Si O O Si O O Si O O O O O Si O O O O Si O O Si Si O O Si O Si Si O O Si Si O O O O O O Si O O O O O O O Si O O Si O Si Si O O Si O O O Hf Hf O Hf Hf O Hf Hf O O O O O O Hf O O O O O O O O O Hf Hf O O O Hf Hf O O O Hf O O O O Hf O Hf O O Hf Hf O Hf Hf Hf Hf O O O O O Hf O Hf O O O O O Hf O O O Hf O Al O Al O Al O Al O Al O Po Al O O O O Po O O O", "tags": "101011110001111000100001101100000001100111100011101010011100011000010001112212221112122122111221222121121112122221211122121121211122221121211122111111111111111111111", "positions_angstrom": [[10.295, 5.034, 11.172], [3.743, 7.962, 6.298], [3.043, 0.29, 17.761], [6.683, 7.696, 8.193], [8.246, 8.885, 13.449], [1.354, 7.932, 9.582], [5.465, 9.727, 12.349], [2.675, 5.589, 9.324], [7.82, 4.75, 7.351], [2.595, 2.684, 7.628], [5.491, 1.182, 6.465], [2.496, 1.703, 12.818], [4.276, 5.896, 12.785], [4.906, 0.622, 12.98], [5.786, 10.01, 10.758], [7.615, 5.301, 8.87], [2.109, 6.927, 8.608], [10.08, 1.79, 8.464], [6.48, 6.828, 10.597], [6.416, 6.373, 9.078], [4.412, 10.348, 8.427], [3.906, 3.559, 7.947], [4.159, 0.345, 6.89], [8.896, 4.903, 12.003], [6.716, 9.386, 13.291], [9.396, 4.462, 7.188], [4.709, 7.601, 14.876], [4.201, 1.521, 10.661], [6.806, 7.455, 6.582], [1.114, 6.364, 7.476], [6.284, 1.548, 8.961], [2.072, 2.208, 9.064], [2.573, 7.153, 5.446], [4.028, 4.717, 9.068], [5.128, 5.672, 8.415], [0.179, 3.696, 10.315], [10.234, 7.87, 9.636], [6.64, 1.864, 7.396], [7.368, 5.939, 6.326], [4.57, 3.222, 12.79], [4.339, 7.256, 16.41], [8.733, 8.637, 14.964], [10.309, 10.197, 11.669], [9.496, 8.738, 6.654], [3.752, 9.564, 5.998], [1.523, 3.654, 6.954], [4.02, 1.785, 12.275], [0.532, 2.198, 9.719], [4.565, 4.363, 10.542], [0.493, 5.216, 5.258], [2.259, 4.078, 18.469], [6.892, 3.44, 7.119], [3.158, 10.353, 14.952], [9.544, 8.254, 8.215], [1.056, 6.641, 5.884], [9.927, 6.363, 10.224], [9.854, 9.066, 10.623], [0.187, 1.092, 10.886], [3.296, 7.754, 7.863], [2.926, 1.389, 6.737], [8.011, 1.134, 6.998], [1.133, 9.792, 12.578], [3.903, 7.332, 13.453], [10.473, 7.84, 5.701], [5.292, 7.533, 5.966], [9.605, 1.288, 6.97], [10.063, 10.273, 6.588], [5.164, 0.594, 9.705], [0.107, 3.94, 6.25], [7.954, 8.522, 6.111], [10.096, 2.412, 5.862], [4.992, 4.622, 12.095], [0.312, 2.379, 19.886], [8.528, 6.169, 19.496], [1.864, 4.041, 21.925], [8.583, 0.54, 23.306], [6.93, 2.112, 18.436], [4.582, 7.545, 21.731], [3.336, 0.542, 23.316], [5.997, 2.291, 22.206], [0.531, 5.816, 20.131], [1.536, 9.233, 17.723], [4.242, 1.033, 16.172], [9.834, 4.044, 21.72], [7.82, 3.133, 16.66], [9.833, 0.542, 21.724], [4.632, 2.295, 23.682], [5.726, 9.321, 20.108], [4.582, 0.545, 21.728], [0.75, 5.792, 22.206], [0.584, 9.597, 15.954], [0.809, 7.3, 18.073], [8.25, 0.55, 16.184], [9.831, 7.543, 21.721], [1.863, 7.544, 21.926], [5.493, 3.846, 18.236], [9.881, 2.294, 23.68], [7.441, 9.293, 23.73], [7.44, 5.788, 23.735], [9.944, 7.515, 19.535], [5.997, 9.292, 22.208], [2.944, 2.449, 16.394], [9.309, 4.967, 14.775], [2.19, 2.292, 23.742], [1.99, 5.798, 17.433], [9.908, 0.439, 19.567], [10.181, 4.628, 17.595], [2.191, 9.292, 23.741], [0.495, 9.273, 20.096], [3.335, 7.542, 23.318], [7.112, 0.542, 21.915], [4.582, 4.049, 21.731], [1.862, 0.542, 21.928], [3.279, 2.134, 19.669], [0.75, 2.291, 22.21], [5.786, 2.109, 20.12], [9.888, 4.246, 19.551], [5.793, 5.763, 20.037], [9.882, 9.288, 23.681], [8.586, 7.538, 23.307], [1.992, 2.105, 18.152], [7.439, 2.289, 23.729], [4.418, 0.331, 19.555], [4.605, 7.662, 19.532], [0.749, 9.291, 22.209], [5.797, 4.349, 16.178], [7.113, 4.042, 21.916], [5.291, 7.753, 17.614], [3.197, 9.066, 19.438], [3.378, 6.054, 19.191], [7.109, 7.54, 21.922], [3.335, 4.042, 23.317], [9.881, 5.789, 23.678], [8.585, 4.039, 23.305], [4.144, 5.604, 16.489], [7.976, 3.713, 19.299], [4.632, 5.792, 23.692], [5.473, 0.764, 17.842], [2.189, 5.792, 23.737], [4.099, 4.168, 19.624], [2.832, 7.773, 16.826], [9.504, 9.115, 18.094], [4.634, 9.294, 23.687], [5.995, 5.789, 22.214], [1.453, 5.48, 15.555], [7.11, 5.265, 18.934], [4.381, 8.529, 12.464], [8.008, 4.235, 13.582], [6.738, 4.882, 14.667], [7.596, 1.904, 15.336], [8.371, 7.47, 12.657], [9.249, 9.633, 16.326], [0.591, 0.683, 17.989], [7.602, 6.2, 11.742], [7.294, 5.505, 17.179], [1.434, 0.523, 14.193], [8.783, 4.674, 16.462], [5.749, 2.262, 15.601], [2.32, 7.392, 13.714], [8.122, 2.54, 13.844], [9.115, 10.148, 12.771], [0.482, 6.427, 14.075], [6.596, 4.798, 12.239], [8.094, 0.815, 19.236], [0.918, 5.353, 12.317]]}, "structure_after_r2SCAN": {"cell_angstrom": [10.5, 10.5, 29.0], "elements": "Si Si O O Si O Si O Si Si O O O O O O Si O O Si O O Si O O O O O Si O O O O Si O O Si Si O O Si O Si Si O O Si Si O O O O O O Si O O O O O O O Si O O Si O Si Si O O Si O O O Hf Hf O Hf Hf O Hf Hf O O O O O O Hf O O O O O O O O O Hf Hf O O O Hf Hf O O O Hf O O O O Hf O Hf O O Hf Hf O Hf Hf Hf Hf O O O O O Hf O Hf O O O O O Hf O O O Hf O Al O Al O Al O Al O Al O Po Al O O O O Po O O O", "tags": "101011110001111000100001101100000001100111100011101010011100011000010001112212221112122122111221222121121112122221211122121121211122221121211122111111111111111111111", "positions_angstrom": [[10.359, 5.015, 11.04], [3.743, 7.962, 6.298], [3.239, 0.11, 17.444], [6.683, 7.696, 8.193], [8.292, 8.729, 13.342], [1.373, 7.962, 9.568], [5.53, 9.634, 12.253], [2.684, 5.601, 9.339], [7.82, 4.75, 7.351], [2.595, 2.684, 7.628], [5.491, 1.182, 6.465], [2.56, 1.572, 12.832], [4.371, 5.788, 12.656], [4.976, 0.511, 12.981], [5.891, 9.999, 10.701], [7.615, 5.301, 8.87], [2.109, 6.927, 8.608], [10.08, 1.79, 8.464], [6.448, 6.824, 10.594], [6.416, 6.373, 9.078], [4.412, 10.348, 8.427], [3.906, 3.559, 7.947], [4.159, 0.345, 6.89], [8.952, 4.848, 11.832], [6.762, 9.245, 13.202], [9.396, 4.462, 7.188], [4.824, 7.505, 14.626], [4.213, 1.424, 10.668], [6.806, 7.455, 6.582], [1.114, 6.364, 7.476], [6.284, 1.548, 8.961], [2.072, 2.208, 9.064], [2.573, 7.153, 5.446], [4.028, 4.717, 9.068], [5.128, 5.672, 8.415], [0.217, 3.668, 10.228], [10.256, 7.87, 9.606], [6.64, 1.864, 7.396], [7.368, 5.939, 6.326], [4.642, 3.118, 12.771], [4.48, 7.048, 16.124], [8.755, 8.367, 14.838], [10.32, 10.154, 11.636], [9.496, 8.738, 6.654], [3.752, 9.564, 5.998], [1.523, 3.654, 6.954], [4.062, 1.682, 12.272], [0.547, 2.159, 9.705], [4.528, 4.217, 10.493], [0.493, 5.216, 5.258], [2.456, 3.854, 18.062], [6.892, 3.44, 7.119], [3.209, 10.026, 14.77], [9.544, 8.254, 8.215], [1.056, 6.641, 5.884], [9.985, 6.336, 10.114], [9.829, 9.049, 10.587], [0.196, 1.067, 10.885], [3.296, 7.754, 7.863], [2.926, 1.389, 6.737], [8.011, 1.134, 6.998], [1.16, 9.697, 12.483], [3.963, 7.247, 13.24], [10.473, 7.84, 5.701], [5.292, 7.533, 5.966], [9.605, 1.288, 6.97], [10.063, 10.273, 6.588], [5.195, 0.566, 9.684], [0.107, 3.94, 6.25], [7.954, 8.522, 6.111], [10.096, 2.412, 5.862], [5.056, 4.486, 11.999], [0.459, 2.192, 19.496], [8.638, 5.973, 19.166], [1.998, 3.85, 21.547], [8.718, 0.349, 22.928], [7.067, 1.943, 18.027], [4.716, 7.354, 21.353], [3.471, 0.351, 22.938], [6.132, 2.1, 21.828], [0.66, 5.624, 19.74], [1.769, 9.024, 17.497], [4.43, 0.78, 15.795], [9.968, 3.853, 21.342], [8.023, 2.955, 16.32], [9.967, 0.352, 21.346], [4.767, 2.104, 23.304], [5.866, 9.122, 19.74], [4.717, 0.355, 21.35], [0.884, 5.601, 21.828], [0.663, 9.301, 15.712], [0.87, 7.158, 17.708], [8.442, 0.382, 15.868], [9.966, 7.352, 21.343], [1.997, 7.353, 21.548], [5.619, 3.65, 17.86], [10.015, 2.104, 23.302], [7.575, 9.102, 23.352], [7.574, 5.597, 23.357], [10.019, 7.348, 19.178], [6.132, 9.101, 21.83], [3.113, 2.177, 16.001], [9.46, 4.832, 14.5], [2.324, 2.101, 23.364], [2.061, 5.618, 17.165], [10.038, 0.244, 19.196], [10.339, 4.481, 17.269], [2.325, 9.102, 23.363], [0.688, 9.08, 19.696], [3.469, 7.351, 22.94], [7.246, 0.351, 21.537], [4.717, 3.858, 21.353], [1.997, 0.351, 21.55], [3.412, 1.938, 19.325], [0.884, 2.101, 21.832], [5.914, 1.921, 19.73], [9.993, 4.051, 19.209], [5.913, 5.567, 19.67], [10.016, 9.097, 23.303], [8.72, 7.347, 22.929], [2.155, 1.897, 17.793], [7.573, 2.098, 23.351], [4.6, 0.156, 19.191], [4.739, 7.447, 19.194], [0.883, 9.1, 21.831], [5.919, 4.159, 15.824], [7.247, 3.851, 21.538], [5.457, 7.525, 17.308], [3.338, 8.864, 19.084], [3.485, 5.856, 18.87], [7.243, 7.349, 21.544], [3.469, 3.851, 22.939], [10.016, 5.598, 23.3], [8.72, 3.848, 22.927], [4.29, 5.408, 16.14], [8.087, 3.54, 18.934], [4.766, 5.602, 23.314], [5.652, 0.54, 17.472], [2.324, 5.602, 23.359], [4.236, 3.952, 19.255], [2.982, 7.55, 16.582], [9.45, 8.948, 17.885], [4.768, 9.104, 23.309], [6.13, 5.599, 21.836], [1.61, 5.319, 15.264], [7.232, 5.086, 18.58], [4.433, 8.448, 12.251], [8.168, 4.077, 13.317], [6.887, 4.749, 14.353], [7.788, 1.721, 15.003], [8.45, 7.364, 12.489], [9.346, 9.415, 16.114], [0.76, 0.451, 17.632], [7.624, 6.1, 11.619], [7.418, 5.314, 16.84], [1.508, 0.311, 14.139], [8.921, 4.517, 16.155], [5.95, 2.066, 15.314], [2.387, 7.317, 13.499], [8.296, 2.382, 13.524], [9.161, 10.047, 12.778], [0.587, 6.345, 13.908], [6.663, 4.626, 11.98], [8.253, 0.733, 18.899], [0.978, 5.305, 12.182]]}, "run_times": ["melt and quench of 2 cells with the learned potential PET-MAD, 64 runs (165 atoms): 3,810 to 7,407 s each on 4 vCPUs (AMD EPYC).", "r²SCAN relaxation, 127 runs (165 atoms): 298 to 1,766 s each on 16 vCPUs (AMD EPYC, Intel Xeon).", "HSE06 single point, 4 runs (165 atoms): 636 to 881 s each on 16 vCPUs (AMD EPYC, Intel Xeon)."]}